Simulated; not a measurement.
{"formula": "Hf3Ni4Bi2Sb2", "space_group": "I-42m", "property": "elastic stiffness", "method": {"name": "r²SCAN, from the stresses under strains of about 1% with the atoms relaxed, at 0 K", "program": "dft", "known_error": "In our tests of r²SCAN on semiconductors and insulators without moments, the bulk modulus was typically 6% from the measured one (167 crystals), and the shear modulus 4%, mostly too high (57)."}, "notes": ["The constants are the independent ones, in Voigt's notation, with x along a and y in the plane of a and b.", "The first three moduli are a polycrystal's, as Hill's means of Reuss's and Voigt's bounds, and they give the sound speeds and the Debye temperature. The hydrostatic bulk modulus is a single crystal's, in the limit of zero pressure. The minimum conductivity is Cahill's estimate of what vibrations alone would carry in the same solid fully disordered, at high temperature, and isn't the crystal's.", "An elastically stable crystal can still have unstable vibrations.", "The values leave out spin–orbit coupling.", "The remaining notes are on the crystal's structure and ground state.", "Without spin–orbit coupling, the gap in r²SCAN of a compound of Pb, Bi or Po can be far wider than the real one, as it is in PbTe and Bi₂Te₃."], "structure": {"cell": {"a": 6.09, "c": 12.142}, "sites": [["Hf", "2a", 0, 0, 0], ["Hf", "4d", 0, 0.5, 0.25], ["Ni", "8i", 0.2375, 0.2375, 0.1335], ["Bi", "4c", 0, 0.5, 0], ["Sb", "4e", 0, 0, 0.2618]], "relaxed_in": "r²SCAN", "starting_structure": "a calculated one from the Open Quantum Materials Database"}, "values": {"bulk_modulus_GPa": 114, "shear_modulus_GPa": 65.4, "young_modulus_GPa": 165, "poisson_ratio": 0.26, "elastically_stable": true, "elastic_constants_GPa": {"C11": 211, "C12": 69.4, "C13": 66.3, "C33": 202, "C44": 59.8, "C66": 67.6}, "density_g_per_cm3": 10.6, "hydrostatic_bulk_modulus_GPa": 114, "bulk_modulus_bounds_GPa": [114, 114], "shear_modulus_bounds_GPa": [65.2, 65.6], "universal_anisotropy_index": 0.03, "bulk_over_shear_modulus": 1.75, "young_moduli_along_x_y_z_GPa": [177, 177, 171], "linear_compressibilities_along_x_y_z_per_TPa": [2.83, 2.83, 3.09], "longitudinal_sound_speed_km_per_s": 4.37, "transverse_sound_speed_km_per_s": 2.49, "mean_sound_speed_km_per_s": 2.77, "debye_temperature_K": 301, "minimum_lattice_thermal_conductivity_W_per_m_K": 0.69}, "ground_state": {"method": "r²SCAN", "program": "dft", "energy_above_hull_meV_per_atom": 0, "magnetic_order": "none"}, "run_times": {"this_property": ["r²SCAN relaxation in a fixed cell for the elastic constants, 5 runs (11 atoms, 245 k-points): from 11 s (1 step) to 51 s (4 steps) on 16 vCPUs (AMD EPYC), summing to 3.0 min."]}}